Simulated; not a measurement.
{"formula": "Y3AsTe2", "space_group": "P-3m1", "property": "band gap", "method": {"name": "HSE06, without phonons or spin–orbit coupling, but for the values that name the coupling", "program": "dft", "known_error": "In our tests HSE06 closed several narrow gaps, of up to 0.3 eV, and an optical one of 0.75 eV. A zero can also be false where the real crystal has a lower symmetry."}, "notes": ["The calculation keeps the crystal's symmetry, so it could miss a gap that needs orbitals or charges to order, or atoms to pair."], "values": {"band_gap_eV": 0.0, "band_gap_with_spin_orbit_eV": 0.0}, "structure": {"cell": {"a": 4.233, "c": 10.598}, "sites": [["Y", "1a", 0, 0, 0], ["Y", "2d", "1/3", "2/3", 0.3584], ["As", "1b", 0, 0, 0.5], ["Te", "2d", "1/3", "2/3", 0.8262]], "relaxed_in": "r²SCAN+rVV10", "starting_structure": "a calculated one from the Open Quantum Materials Database"}, "ground_state": {"method": "r²SCAN+rVV10", "program": "dft", "energy_above_hull_meV_per_atom": 30, "band_gap_eV": 0.0, "band_gap_with_spin_orbit_eV": 0.0, "magnetic_order": "none"}, "notes_on_the_results": {"notes": ["When HSE06 is made self-consistent with spin–orbit coupling, there is still no gap.", "The remaining notes are on the crystal's structure and ground state.", "Another structure of this formula, one from Alexandria in space group C2/m, lies 17 meV per atom below the crystal."]}, "run_times": {"this_property": ["HSE06 single point with band energies (6 atoms, 144 k-points, bands at 6 k-points): 29 s on 16 vCPUs (AMD EPYC).", "r²SCAN+SOC single point with band energies (6 atoms, 243 k-points, with a search for the band edges over many further k-points): 10 s on 16 vCPUs (AMD EPYC).", "HSE06+SOC single point with band energies (6 atoms, 144 k-points, bands at 2 k-points): 4.0 min on 16 vCPUs (AMD EPYC).", "r²SCAN single point, 2 runs (6 atoms): 5 s (72 k-points) and 10 s (576 k-points) on 4 vCPUs (AMD EPYC).", "r²SCAN single point with band energies (6 atoms, 243 k-points, bands at 192 k-points): 14 s on 4 vCPUs (AMD EPYC).", "Together these used 76 vCPU-minutes."]}}